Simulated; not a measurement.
{"formula": "Rb3ICl2", "space_group": "P-3m1", "property": "refractive index and optical absorption", "method": {"name": "r²SCAN with spin–orbit coupling, by independent particles, with the shift that would give HSE06's gap without the coupling, and without excitons, local fields or phonons", "program": "dft", "known_error": "In our tests it missed 15 measured gaps of compounds of Tl, Pb or Bi by 0.4 eV on average, mostly too low, and eight refractive indices were 4% too high."}, "notes": ["Each transition is smeared by 0.1 eV, which limits how well an onset is placed.", "The onsets rest on HSE06's gap, which is too narrow in such halides, and leave out excitons, which lower a real edge and so take back part of that error. In our tests on five, that gap lay from 1.5 eV under the measured edge of absorption to 0.3 above it.", "The remaining notes are on the crystal's structure and ground state.", "The gap of a halide in r²SCAN+rVV10 is typically 25 to 35% too narrow, by our tests.", "With spin–orbit coupling a gap in r²SCAN+rVV10 is usually too narrow, so it needn't be nearer the real one than the gap without."], "values": {"refractive_index_at_long_wavelengths": 1.62, "electronic_permittivity": 2.61, "refractive_index_at_589_nm": 1.64, "refractive_index_at_589_nm_by_polarisation": {"across c": 1.64, "along c": 1.65}, "birefringence_at_long_wavelengths": 0.007, "birefringence_at_589_nm": 0.008, "abbe_number": 35, "onset_of_direct_absorption_at_1_per_μm_eV": 4.87, "onset_above_band_gap_eV": 0.39, "onset_of_direct_absorption_at_10_per_μm_eV": 6.02, "direct_absorption_at_589_nm_per_μm": 0, "efficiency_of_an_ideal_solar_cell_0.5_μm_thick_by_direct_absorption_percent": 0.0}, "structure": {"cell": {"a": 4.799, "c": 11.776}, "sites": [["Rb", "1a", 0, 0, 0], ["Rb", "2d", "1/3", "2/3", 0.3059], ["I", "1b", 0, 0, 0.5], ["Cl", "2d", "1/3", "2/3", 0.8473]], "relaxed_in": "r²SCAN+rVV10", "starting_structure": "a calculated one from the Open Quantum Materials Database"}, "ground_state": {"method": "r²SCAN+rVV10", "program": "dft", "energy_above_hull_meV_per_atom": 15, "magnetic_order": "none"}, "notes_on_the_results": {"notes": ["Every transition is moved up by 0.48 eV, which without the coupling would make the least direct gap 4.79 eV, as in HSE06. The coupling narrows r²SCAN's least direct gap by 0.31 eV, to 4.01 eV, which the shift makes 4.48 eV. It narrows r²SCAN's band gap by 0.31 eV, and the same change turns the 4.79 eV in HSE06 into 4.48 eV.", "Direct absorption that is under 1 per μm, but can still matter in a thick piece, begins at the least direct gap of 4.48 eV.", "Some polarisation reaches 1 per μm at 4.76 eV, and at 4.95 eV all of them do, a spread of 0.18 eV. By axis, it is first reached at 4.76 eV across c and 4.95 eV along c.", "Up to 11 eV, the mean ε₂, smoothed by 0.1 eV, has a peak of 3.5 at 9.1 eV.", "Without the coupling, by the same functional and shift, absorption would reach 1 per μm at 4.96 eV, which is 0.17 eV above its band gap of 4.79 eV; the spread between polarisations would be 0.56 eV; the index at 589 nm would be 1.64; the Abbe number would be 35.9; a film's efficiency would be 0.0%."]}, "run_times": {"this_property": ["r²SCAN single point, 2 runs (6 atoms): 6 s (50 k-points) and 10 s (243 k-points) on 4 vCPUs (Intel Xeon).", "r²SCAN single point with band energies, 2 runs (6 atoms, 50 k-points): 6 s (bands at 3 k-points) and 11 s (bands at 51 k-points) on 4 vCPUs (Intel Xeon).", "HSE06 single point with band energies (6 atoms, 36 k-points, bands at 2 k-points): 10 s on 16 vCPUs (Intel Xeon).", "r²SCAN+SOC single point with band energies (6 atoms, 50 k-points, with a search for the band edges over many further k-points): 5 s on 16 vCPUs (Intel Xeon).", "r²SCAN+SOC single point with independent-particle optics (6 atoms, 144 k-points, 9,216-point k-mesh for the optics, 138 bands): 6.4 min on 16 vCPUs (Intel Xeon).", "r²SCAN single point with independent-particle optics (6 atoms, 144 k-points, 9,216-point k-mesh for the optics, 69 bands): 35 s on 16 vCPUs (Intel Xeon).", "r²SCAN single point with independent-particle optics (6 atoms, 72 k-points, 69 bands, k·p interpolation between the k-points): 34 s on 4 vCPUs (Intel Xeon).", "Together these used 2.0 vCPU-hours."]}}